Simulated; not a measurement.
{"film": "TiAl", "face": "γ-TiAl(110)", "precursor": "Ti(C6H6)2", "co_reactants": ["Al(C2H5)3"], "abbreviations": {"C6H6": "benzene, C6H6"}, "about": "A calculated cycle of thermal atomic layer deposition (ALD), in growth on one face of the film itself, so it says nothing of nucleation on another material. Its values are calculated, and use a measurement only where they say so. The precursor and the process may never have been tried, and volatility wasn't calculated. * marks an adsorbed species, (g) a gas and (s) a solid. Formulas show which atoms are joined, and no multiple bonds.", "caveat": "In rev-vdW-DF2's tests of this slab with Cl, CO and an adatom, a finer k-mesh than the energies' moved an energy of adsorption by up to 0.02 eV (1.3%), a wider cell (where the site was the same) by 0.02 eV (1.4%), and more held layers by 0.09 eV (6.0%), where the percentages are of those energies' mean size. The film is taken to be this form of the crystal, though it may grow in another, or be amorphous. The clean slab has no moment in rev-vdW-DF2, but r²SCAN+rVV10 has a magnetic state that is 5 meV an atom lower, which isn't used.", "series": ["Thermal ALD on γ-TiAl(110) with Al(C2H5)3, in which the metal's precursor changes", "Thermal ALD on γ-TiAl(110) from Ti(C6H6)2, in which the co-reactant changes", "Thermal ALD from Ti(C6H6)2 and Al(C2H5)3, in which the film or its face changes"], "conditions": "Ti(C6H6)2 at 10 Pa for 2 s, then Al(C2H5)3 at 100 Pa for 10 s, each followed by 5 s in vacuum. Single Al(C2H5)3 units are in equilibrium with larger molecules, which are taken to land as such units with no barrier.", "method": {"slab": "The slab was cut from the crystal at rev-vdW-DF2's lattice (a = 2.808, c = 4.064 Å), and is 8.4 Å thick, with its lowest 57% of atoms held and Al outermost. Its indices are those of the usual four-atom cell, whose a is √2 times that one. In rev-vdW-DF2 it had the lowest surface energy, by only 1 to 3%, of 8 endings of 5 low-index faces that aren't polar, each in its smallest cell, at chemical potentials midway between those of the film's equilibria with its two neighbouring solids.", "dft": "Plane-wave PAW DFT in our DFT code. Each adsorbed fragment and each step was calculated alone on a slab about 11 to 14 Å wide. Learned potentials proposed poses and paths, and rev-vdW-DF2 gave the structures and the adsorbates' harmonic vibrations. r²SCAN+rVV10, optB88-vdW and RPBE are single points on those. optB88-vdW is close kin to rev-vdW-DF2, so their agreement shows little. RPBE has no dispersion, and can leave a molecule unbound on those structures, which acts as a false barrier to its landing, so its kinetics means little for bulky precursors. r²SCAN+rVV10 would make this slab a magnet, so for states with a moment it ran without spin, and rev-vdW-DF2's change with spin was added. ", "network": "The steps were listed by rule: the loss of each ligand, the scissions of small fragments, chosen transfers of H and of ligands, and the ways to volatile products. A step outside that list may be faster. A metal complex or silane that any of our cycles doses is taken only in the pose in which it lands, even where a step makes it on the face. Some have a form that is lower by 0.2 to about 2 eV, so such a step can be far too slow. A larger ligand breaks down only by the one or two routes that a rough search with the learned potential PET-MAD found easiest, and takes H in one order. That choice matters: for one Ru precursor, adding other cycles' carbon fragments cut the growth 7 to 600 times, and the precursor's own deposition thousands of times. The co-reactant by itself runs on all this cycle's steps, which depend on the precursor's ligands, so its own deposit, and whether growth counts as self-limited, can differ greatly between cycles on one face.", "rates": "Harmonic transition-state theory, on the adsorbates' own modes less a saddle's lowest, with those under 50 cm⁻¹ raised to that, and ideal gases with their full entropy. There's no tunnelling, and equivalent paths count once. Diffusion and a molecule's landing in its adsorbed state are assumed to have no barrier. An atom joins or leaves a solid, with no barrier, as a bare adatom. On a flat face a lone one usually lies well above the solid, so the last ligand may leave more easily at a real step or island. A metal atom can also do so with one of the face's O, as at a kink, and in a further run with one halogen. Either can give etching, which may or may not be real. Where DFT's layers of a compound film's own elements, or of Al or Zn, gather into islands, atoms also pass straight between those and the solids, which can speed etching as well as growth, though a step's values are a lone adatom's. Other atoms first have to leave theirs.", "simulation": "Our own mean-field rate equations, with 15 sites a nm² and nothing fitted to measurements, ran from the clean face for up to 100 cycles. Residues can go on building up for thousands, so even a growth that isn't marked as still changing may later fall, or stop. By-products never return, one with a metal, Si or B but no C or H leaves no faster than its vapour pressure in that functional allows (where it isn't also a reactant, and the calculated solids and 100 Pa of O2 can make it up; RPBE's is often many powers of ten above the others', and can give false etching), and the face keeps its structure. In a cycle, residues stay on top and block the face, and a solid that their chemical potentials favour is only noted. The precursor was also run by itself, on the steps that all its cycles on this face share, and once more with its metal's carbides, nitrides, oxides and phosphides free to grow and one atomic layer of the film within reach. Any carbon of its own can also become graphite, with no barrier, in a third such run, and in no other. In those three its own O, and its N except on a nitride, are crowded as its other fragments are. No other solid has a surface of its own, so the model can miss the growth of an oxide that ends a real window. The cycles ended sooner only where they repeated exactly, or were very slow to integrate. Any others are marked as still changing if their deposit varied by over 5% plus 0.005 atoms a nm² in the last 30, unless they swing. A swing's mean can depend on the time steps. The metal and each calculated compound of the film's two elements can grow, with no barrier to nucleation or to mixing, though a bare metal atom reaches a compound only through its pure solid, and one atomic layer of the earlier film can react in each cycle, or in the whole of a reactant's run by itself. Many windows rest on that depth. Bare foreign adatoms that are under 1e-20 a site name no solid, unless the face also holds islands of them, or bare carbon chains.", "crowding": "A fragment's binding weakens as in DFT's layers of it, or of one with the same two or more atoms other than H, and steeply beyond the densest, which a small cell can make too sharp for a large ligand. Any other, and NH3, is raised by the layer's spreading pressure times its van der Waals footprint, and if it's volatile by at most its binding. Any attraction in DFT's layers is left out, unless single atoms gather into islands. A gas with a calculated vapour pressure counts as volatile above 1e-4 Pa, a sharp switch that can itself start or stop the growth. Only this cycle's own layers lend their curves, so another cycle on this face may crowd the same fragment differently. A molecule that may lie on top of the layer takes almost no room, so one that evaporates slowly can pile up past a layer. A metal complex's saddle is raised as its reactants are, and any other by the mean of its two sides. There are no hydrogen bonds between unlike species, so NH3 and H2O are hindered too much. In 5678 of our rev-vdW-DF2 calculations of a fragment or a saddle in a layer of another, made after this rule was chosen, the mean rise was 0.52 eV, and 0.80 eV by this rule, whose mean error was 0.50 eV (77% of the rises' mean size). 40% of those layers were of O, CO, Cl or F, and 75% on pure metals. A full layer can jam, since a step's products need their whole size in it, which can give a false lack of growth. Growth can be very sensitive to those sizes: making one residue 7% smaller cut one cycle's a hundredfold, and giving fragments that differ only in H their own sizes, in place of one, moved some onsets by over 200 K, in several functionals alike. The model also assumes that H crowds only H, that bare metal atoms crowd only each other, that a co-reactant's own O, N, halogen, Si, B, Al or Zn species crowd only each other (but for O beside a halide or oxide precursor), and that all the rest crowd each other. In DFT's layers those groups do crowd each other. The assumption stands in for a real layer's defects and for reactions on top of it, so the groups' amounts can add up to more than a real face holds. One further run has a single group. Where a layer was calculated in two cells, and its lone fragment binds more strongly in the wider one than in the narrower, that gain is left out, as is any smaller repulsion."}, "checks_against_measurements": ["This model missed our pass mark against published processes (70% of each outcome right, and temperatures within 50 K, better than guessing their median and 75% in order). So did an earlier version, whose cases guided its changes. It ran at its own doses, on flat faces, and is fitted to no case, but wasn't built blind to any. Growth counted, self-limited or not, at any temperature that the paper tried, unless one foreign solid stayed favoured. The figures are rev-vdW-DF2's. Its new cases are too few for a pass. Of 6 processes that grew the metal, it grew it in 3, but all of those are just old cases with one more dose. In 6 that grew an oxide or a nitride, it grew no metal, but nothing else either. For 7 precursors, its temperatures of decomposition were a mean 219 K from the published ones (42% of the absolute temperature; +162 K with its sign), or 120 K (23%; +40 K) if their carbon can become graphite, against 85 K for guessing their median. Many of the published ones are only upper bounds, and one is disputed. On the old cases, which are no test of the changes, it grew the metal in 19 of the 24 that did (RPBE in 4, and rev-vdW-DF2 in 2 if every adsorbate crowds every other), and wrongly in 3 of the 11 that didn't. It was off by 78 K (16%; +58 K) in 18 lowest reported temperatures of growth, against 47 K for guessing, and by 267 K (50%; +255 K) in 8 of decomposition, or 126 K (24%; +37 K) with graphite, against 86 K. Temperatures outside 50 to 650 °C count as those ends, and without graphite 9 of the 15 precursors didn't decompose below 650 °C. Most of the processes that grew the metal burn the ligands of Ru, Rh or Ir, and none confirms the model's growth from a chloride, or of a silicide or an aluminide.", "Against the tabulated enthalpies of 26 whole reactions of 12 precursors (halides, carbonyls and RuO₄), for each molecule of precursor, the mean absolute error was 1.57 eV (47% of the mean size) in rev-vdW-DF2, 1.59 (47%) in r²SCAN+rVV10, 1.94 (57%) in optB88-vdW and 1.76 (52%) in RPBE. Every one was too far uphill in every method, so the methods' spread doesn't show this error. VASP repeated three of them in all but RPBE, and was a further 0.05 to 0.36 eV uphill (2% to 13% of the error). In rev-vdW-DF2, 93 differences between them of over 0.3 eV (5.1 on average) were 15% off, and 95% had the right sign. So rev-vdW-DF2 missed our pass mark (0.5 eV and 15%). For 3 that burn two precursors' ligands, the mean absolute error was 5.53 eV (8.9% of the mean size) in rev-vdW-DF2, 4.46 (7.1%) in r²SCAN+rVV10, 5.67 (9.1%) in optB88-vdW and 4.88 (7.8%) in RPBE. So rev-vdW-DF2 missed our pass mark (the same).", "Against 15 barriers of small molecules on Ru, Rh, Ir and NiAl, derived from measurements (three are those of functionals that match molecular beams, one of them RPBE), the mean absolute error was 0.41 eV (46% of the mean size) in rev-vdW-DF2, 0.50 (55%) in r²SCAN+rVV10, 0.35 (39%) in optB88-vdW and 0.16 (18%) in RPBE. On average rev-vdW-DF2 put the 7 from the gas 0.56 eV (77%) too low, the 5 splittings on the surface 0.29 eV (31%) too low and the 3 recombinations 0.28 eV (22%) too high. In rev-vdW-DF2, 29 differences between them of over 0.2 eV (0.87 on average) were 58% off, and 86% had the right sign. So rev-vdW-DF2 missed our pass mark (0.2 eV and 25%, with differences under 50% off and 85% right in sign). RPBE met it. Trends between faces are barely tested. No measured case had a halogen, a precursor or a large ligand, or was on Mo or a silicide.", "Against 9 binding energies of H, O and small molecules on Ru, Rh and Ir, derived from measurements, the mean absolute error was 0.33 eV (29% of the mean size) in rev-vdW-DF2, 0.49 (43%) in r²SCAN+rVV10, 0.33 (29%) in optB88-vdW and 0.29 (25%) in RPBE. In rev-vdW-DF2, all of them were too strong. RPBE's error is mostly that of NH₃ and two alkanes, which it binds too weakly or not at all. In rev-vdW-DF2, 7 differences between them of over 0.2 eV (0.61 on average) were 25% off, and 100% had the right sign. So rev-vdW-DF2 missed our pass mark (0.2 eV and 25%, with differences under 50% off and 85% right in sign). Trends between faces are barely tested. No measured case had a halogen, a precursor or a large ligand, or was on Mo or a compound."], "this_network": {"fragments": 55, "steps": {"with a saddle": 67, "with no saddle on their lowest proposed path": 1, "dropped, since a fragment of theirs falls apart by itself": 1}, "layers": 10}, "how_steps_are_given": "Each functional's list is the reaction energy and the barrier (electronic, in eV), and log10 of the rate constant per second at 200, 300 and 400 °C. All are for the bare face, and count from reactants that lie apart, so crowding changes them. A rate is the constant times each reactant's coverage, and a landing's is for one site at its dose's pressure. The bonds and the prefactor are rev-vdW-DF2's, and the prefactor goes with the electronic barrier at 300 °C. The lists of fastest steps rank only scissions, chosen transfers and desorption, and not additions or most other reverse steps, which may be faster.", "cycle": {"simulation": "rev-vdW-DF2's at 400 °C", "outcome": "no growth of TiAl, with solid TiC favoured", "route": "A closed route for one unit of film, which doesn't run at any useful rate. It's pieced together from the commonest steps in any of that simulation's cycles, with a preference for taking up a co-reactant and for ordinary by-products.", "net": {"reaction": "Ti(C6H6)2(g) + Al(C2H5)3(g) → TiAl(s) + 2 C6H6(g) + 3 C2H4(g) + 3/2 H2(g)", "electronic energy, and free energy at 200, 300 and 400 °C with each gas at 1 bar, in eV": {"rev-vdW-DF2": [1.95, -1.23, -1.81, -2.38], "r²SCAN+rVV10": [2.28, -0.9, -1.48, -2.05], "optB88-vdW": [1.95, -1.22, -1.8, -2.37], "RPBE": [1.07, -2.11, -2.69, -3.26]}, "agreement": "The functionals agree on the sign at 300 °C, where they differ by up to 1.21 eV, or 62% of its mean size.", "by_other_methods": {"about": "Enthalpy at 298 K, partly from measurement. The gases and the solid's free atoms are in each method, in Gaussians, with rev-vdW-DF2's vibrations. The atoms condense by their elements' measured enthalpies of sublimation (CRC Handbook, 2000), and a compound forms from its elements in rev-vdW-DF2. It has no spin–orbit coupling, whose lowering of a heavy atom would put deposition further downhill. No rate or simulation uses it. Against the tabulated enthalpies of 12 reductions of gaseous halides and oxides by H₂, the mean absolute error was 0.46 eV (20% of the mean size) in ωB97M-V, 0.55 (23%) in ωB97M(2) and 0.35 (15%) in CCSD(T). So ωB97M-V missed our pass mark (0.5 eV and 15%). On the 26 reactions by which the slabs' methods were checked, the mean absolute error was 0.72 eV (21% of the mean size) in ωB97M-V, 0.85 (25%) in ωB97M(2) and 0.32 (9.4%) in CCSD(T). On the 3 that burn ligands, the mean absolute error was 1.68 eV (2.7% of the mean size) in ωB97M-V, 1.68 (2.7%) in ωB97M(2) and 0.32 (2.1%) in CCSD(T) (on the 1 that gave a value). No scored case had Rh or Ir.", "enthalpy_at_25_°C_eV": {"CCSD(T)": 1.66, "ωB97M-V": 0.9, "ωB97M(2)": 1.67}}}, "doses": [{"dose": "Ti(C6H6)2", "sum": "TiAl2(s) + Ti(C6H6)2(g) → 2 TiAl(s) + 2 C6H6(g)", "steps": [{"step": "Ti(C6H6)2(g) → Ti(C6H6)2*", "rev-vdW-DF2": [-0.73, 0.0, 3.8, 3.7, 3.7], "r²SCAN+rVV10": [-0.75, 0.0, 3.8, 3.7, 3.7], "optB88-vdW": [-0.83, 0.0, 3.8, 3.7, 3.7], "RPBE": [0.14, 0.14, -2.1, -1.6, -1.2]}, {"step": "Ti(C6H6)2* → Ti(C6H6)* + C6H6*", "rev-vdW-DF2": [-1.5, 1.1, 0.8, 2.9, 4.3], "r²SCAN+rVV10": [-1.56, 1.14, 0.5, 2.6, 4.1], "optB88-vdW": [-1.52, 1.06, 1.3, 3.3, 4.7], "RPBE": [-1.4, 1.28, -1.0, 1.3, 3.0], "bonds_at_the_saddle": "Ti–C 2.26 Å", "log10_prefactor": 12.6}, {"step": "Ti(C6H6)* → Ti* + C6H6*", "rev-vdW-DF2": [1.96, 2.39, -11.6, -7.1, -4.0], "r²SCAN+rVV10": [2.14, 2.61, -14.1, -9.2, -5.7], "optB88-vdW": [1.84, 2.25, -10.2, -6.0, -3.0], "RPBE": [1.65, 2.05, -8.0, -4.2, -1.5], "bonds_at_the_saddle": "Ti–C 4.12 Å", "log10_prefactor": 13.8}, {"step": "C6H6* → C6H6(g)", "times": "2", "rev-vdW-DF2": [0.48, 0.48, 10.5, 11.2, 11.6], "r²SCAN+rVV10": [0.5, 0.5, 10.3, 11.0, 11.5], "optB88-vdW": [0.56, 0.56, 9.6, 10.5, 11.1], "RPBE": [-0.19, 0.0, 13.0, 13.1, 13.1], "log10_prefactor": 15.4}, {"step": "TiAl2(s) → TiAl(s) + Al*", "reaction_energy_eV": {"rev-vdW-DF2": 0.72, "r²SCAN+rVV10": 0.83, "optB88-vdW": 0.69, "RPBE": 0.77}}, {"step": "Ti* → Ti(s)", "reaction_energy_eV": {"rev-vdW-DF2": -0.58, "r²SCAN+rVV10": -0.61, "optB88-vdW": -0.57, "RPBE": -0.46}}, {"step": "Ti(s) + Al* → TiAl(s)", "reaction_energy_eV": {"rev-vdW-DF2": -1.06, "r²SCAN+rVV10": -1.22, "optB88-vdW": -1.03, "RPBE": -1.1}}]}, {"dose": "Al(C2H5)3", "sum": "TiAl(s) + Al(C2H5)3(g) → TiAl2(s) + 3 C2H4(g) + 3/2 H2(g)", "steps": [{"step": "Al(C2H5)3(g) → Al(C2H5)3*", "rev-vdW-DF2": [-1.15, 0.0, 4.9, 4.8, 4.8], "r²SCAN+rVV10": [-1.34, 0.0, 4.9, 4.8, 4.8], "optB88-vdW": [-1.14, 0.0, 4.9, 4.8, 4.8], "RPBE": [0.12, 0.12, -3.0, -2.5, -2.2]}, {"step": "Al(C2H5)3* → Al(C2H5)* + 2 C2H5*, with no saddle by assumption", "note": "Many starts of Al(C2H5)3* fell apart as they relaxed on the learned potential PET-MAD, so the simulation lets it split and rejoin with no saddle, beside any path that has one. DFT didn't test that.", "reaction_energy_eV": {"rev-vdW-DF2": -0.31, "r²SCAN+rVV10": -0.2, "optB88-vdW": -0.34, "RPBE": -0.72}}, {"step": "Al(C2H5)* → Al* + C2H5*", "rev-vdW-DF2": [1.05, 1.17, 0.3, 2.4, 3.9], "r²SCAN+rVV10": [1.23, 1.34, -1.5, 0.9, 2.6], "optB88-vdW": [1.02, 1.17, 0.3, 2.4, 3.9], "RPBE": [1.11, 1.31, -1.2, 1.2, 2.9], "bonds_at_the_saddle": "Al–C 2.77 Å", "log10_prefactor": 12.7}, {"step": "C2H5* → C2H4* + H*", "times": "3", "rev-vdW-DF2": [0.22, 0.95, 3.5, 5.0, 6.1], "r²SCAN+rVV10": [0.14, 0.97, 3.3, 4.9, 6.0], "optB88-vdW": [0.35, 1.0, 2.9, 4.6, 5.7], "RPBE": [0.82, 1.17, 1.2, 3.1, 4.5], "bonds_at_the_saddle": "C–H 1.50 Å", "log10_prefactor": 13.4}, {"step": "C2H4* → C2H4(g)", "times": "3", "rev-vdW-DF2": [0.31, 0.31, 13.0, 13.1, 13.1], "r²SCAN+rVV10": [0.42, 0.42, 12.7, 13.1, 13.1], "optB88-vdW": [0.23, 0.23, 13.0, 13.1, 13.1], "RPBE": [-0.53, 0.0, 13.0, 13.1, 13.1], "log10_prefactor": 15.8}, {"step": "2 H* → H2*", "times": "3/2", "rev-vdW-DF2": [1.09, 1.64, -3.6, -0.4, 1.8], "r²SCAN+rVV10": [1.23, 1.78, -5.1, -1.7, 0.7], "optB88-vdW": [1.04, 1.61, -3.3, -0.1, 2.0], "RPBE": [0.81, 1.47, -1.8, 1.0, 3.1], "bonds_at_the_saddle": "H–H 0.78 Å", "log10_prefactor": 14.0}, {"step": "H2* → H2(g)", "times": "3/2", "rev-vdW-DF2": [0.05, 0.05, 11.7, 11.6, 11.5], "r²SCAN+rVV10": [0.04, 0.04, 11.8, 11.7, 11.6], "optB88-vdW": [0.06, 0.06, 11.6, 11.5, 11.5], "RPBE": [0.0, 0.0, 12.2, 12.0, 11.9], "log10_prefactor": 12.0}, {"step": "TiAl(s) + Al* → TiAl2(s)", "reaction_energy_eV": {"rev-vdW-DF2": -0.72, "r²SCAN+rVV10": -0.83, "optB88-vdW": -0.69, "RPBE": -0.77}}]}]}, "competing_reactions": {"fastest_steps_of_each_reactant_and_ligand": {"Ti(C6H6)2*": [{"step": "Ti(C6H6)2* → Ti(C6H6)2(g)", "rev-vdW-DF2": [0.73, 0.73, 9.6, 10.8, 11.5], "r²SCAN+rVV10": [0.75, 0.75, 9.4, 10.6, 11.4], "optB88-vdW": [0.83, 0.83, 8.5, 9.9, 10.8], "RPBE": [-0.14, 0.0, 13.0, 13.1, 13.1], "log10_prefactor": 17.2}, {"step": "Ti(C6H6)2* → Ti(cyclo[CCHCHCHCHCH])(C6H6)* + H*", "rev-vdW-DF2": [-1.11, 0.73, 5.7, 6.8, 7.6], "r²SCAN+rVV10": [-1.24, 0.74, 5.6, 6.7, 7.5], "optB88-vdW": [-1.12, 0.73, 5.7, 6.8, 7.6], "RPBE": [-0.65, 0.86, 4.3, 5.7, 6.6], "bonds_at_the_saddle": "C–H 1.53 Å", "log10_prefactor": 13.2}, {"step": "Ti(C6H6)2* → Ti(C6H6)* + C6H6*", "values": "as above"}], "Al(C2H5)3*": [{"step": "Al(C2H5)3* → Al(C2H5)* + 2 C2H5*", "note": "No minimum was found for Al(C2H5)2*, whose pieces stand for it.", "rev-vdW-DF2": [-0.31, 0.02, 12.5, 12.6, 12.6], "r²SCAN+rVV10": [-0.2, 0.03, 12.5, 12.5, 12.6], "optB88-vdW": [-0.34, 0.03, 12.5, 12.5, 12.6], "RPBE": [-0.72, 0.01, 12.7, 12.7, 12.7], "bonds_at_the_saddle": "Al–C 2.30 Å", "log10_prefactor": 12.8}, {"step": "Al(C2H5)3* → Al(C2H5)3(g)", "rev-vdW-DF2": [1.15, 1.15, 7.3, 9.3, 10.7], "r²SCAN+rVV10": [1.34, 1.34, 5.3, 7.6, 9.2], "optB88-vdW": [1.14, 1.14, 7.4, 9.4, 10.7], "RPBE": [-0.12, 0.0, 13.0, 13.1, 13.1], "log10_prefactor": 19.4}], "C6H6*": [{"step": "C6H6* → C6H6(g)", "values": "as above"}, {"step": "C6H6* → cyclo[CCHCHCHCHCH]* + H*", "rev-vdW-DF2": [0.2, 1.37, -0.4, 1.9, 3.4], "r²SCAN+rVV10": [0.19, 1.43, -1.0, 1.4, 3.0], "optB88-vdW": [0.23, 1.43, -1.0, 1.4, 3.0], "RPBE": [0.35, 1.4, -0.7, 1.6, 3.2], "bonds_at_the_saddle": "C–H 1.45 Å", "log10_prefactor": 13.9}, {"step": "C6H6* → CHCHCHCHCHCH*", "rev-vdW-DF2": [0.41, 1.31, -1.2, 0.8, 2.3], "r²SCAN+rVV10": [0.36, 1.33, -1.4, 0.6, 2.1], "optB88-vdW": [0.57, 1.53, -3.6, -1.2, 0.6], "RPBE": [1.31, 2.2, -10.8, -7.1, -4.4], "bonds_at_the_saddle": "C–C 1.99 Å", "log10_prefactor": 12.3}], "C2H5*": [{"step": "C2H5* → CH3CH* + H*", "rev-vdW-DF2": [-0.56, 0.71, 6.6, 7.6, 8.3], "r²SCAN+rVV10": [-0.65, 0.69, 6.7, 7.7, 8.4], "optB88-vdW": [-0.44, 0.87, 4.9, 6.2, 7.1], "RPBE": [-0.04, 1.2, 1.4, 3.3, 4.6], "bonds_at_the_saddle": "C–H 1.50 Å", "log10_prefactor": 13.8}, {"step": "C2H5* → C2H4* + H*", "values": "as above"}, {"step": "C2H5* → CH2* + CH3*", "rev-vdW-DF2": [-0.17, 1.17, 0.8, 2.8, 4.3], "r²SCAN+rVV10": [-0.24, 1.16, 1.0, 3.0, 4.4], "optB88-vdW": [-0.15, 1.25, 0.0, 2.2, 3.7], "RPBE": [0.09, 1.49, -2.6, 0.1, 1.9], "bonds_at_the_saddle": "C–C 2.05 Å", "log10_prefactor": 13.2}]}, "the_precursor_alone": {"about": "One dose and purge of the precursor on the clean face at 400 °C, in rev-vdW-DF2's simulation.", "gases_given_off_less_taken_up_per_nm2": {"H2(g)": 2.2, "Ti(C6H6)2(g)": -0.38}, "left_on_each_nm2": {"C*": 4.4, "Ti*": 0.16, "C2*": 0.064}, "one_of_its_routes": "1/2 TiAl(s) + Ti(C6H6)2(g) → 1/2 Ti3Al(s) + 6 H2(g) + 12 C*", "steps": [{"step": "Ti(C6H6)2(g) → Ti(C6H6)2*", "values": "as above"}, {"step": "Ti(C6H6)2* → Ti(cyclo[CCHCHCHCHCH])(C6H6)* + H*", "values": "as above"}, {"step": "Ti(cyclo[CCHCHCHCHCH])(C6H6)* → Ti(C6H6)* + cyclo[CCHCHCHCHCH]*", "rev-vdW-DF2": [-0.19, 0.16, 11.0, 11.3, 11.5], "r²SCAN+rVV10": [-0.13, 0.22, 10.4, 10.8, 11.1], "optB88-vdW": [-0.17, 0.16, 11.0, 11.3, 11.5], "RPBE": [-0.4, 0.11, 11.5, 11.7, 11.9], "bonds_at_the_saddle": "Ti–C 3.30 Å", "log10_prefactor": 12.7}, {"step": "Ti(C6H6)* → Ti(cyclo[CCHCHCHCHCH])* + H*", "rev-vdW-DF2": [0.39, 1.83, -5.1, -2.0, 0.2], "r²SCAN+rVV10": [0.37, 1.9, -5.8, -2.6, -0.3], "optB88-vdW": [0.38, 1.87, -5.5, -2.4, -0.1], "RPBE": [0.55, 1.97, -6.6, -3.2, -0.8], "bonds_at_the_saddle": "C–H 1.71 Å", "log10_prefactor": 14.1}, {"step": "Ti(cyclo[CCHCHCHCHCH])* → Ti* + cyclo[CCHCHCHCHCH]*", "note": "Its lowest proposed path had no saddle. Any further barrier is the height of a pose on that path over the lowest one.", "rev-vdW-DF2": [1.77, 1.77, -4.7, -1.3, 1.1], "r²SCAN+rVV10": [1.97, 1.97, -6.9, -3.1, -0.4], "optB88-vdW": [1.68, 1.68, -3.8, -0.6, 1.7], "RPBE": [1.46, 1.46, -1.4, 1.4, 3.4], "log10_prefactor": 14.2}, {"step": "cyclo[CCHCHCHCHCH]* → CHCHCHCHCHC*", "times": "2", "rev-vdW-DF2": [-0.39, 0.57, 7.2, 8.0, 8.5], "r²SCAN+rVV10": [-0.48, 0.56, 7.4, 8.1, 8.6], "optB88-vdW": [-0.28, 0.74, 5.4, 6.5, 7.2], "RPBE": [0.43, 1.39, -1.6, 0.7, 2.3], "bonds_at_the_saddle": "C–C 1.99 Å", "log10_prefactor": 13.0}, {"step": "CHCHCHCHCHC* → CHCHCHCHC* + CH*", "times": "2", "rev-vdW-DF2": [-0.81, 0.62, 6.7, 7.8, 8.6], "r²SCAN+rVV10": [-0.91, 0.64, 6.5, 7.6, 8.4], "optB88-vdW": [-0.81, 0.61, 6.8, 7.9, 8.7], "RPBE": [-0.74, 0.72, 5.7, 6.9, 7.9], "bonds_at_the_saddle": "C–C 2.16 Å", "log10_prefactor": 13.3}, {"step": "CHCHCHCHC* → CCHCHCHC* + H*", "times": "2", "rev-vdW-DF2": [-0.49, 0.34, 10.6, 11.0, 11.3], "r²SCAN+rVV10": [-0.54, 0.34, 10.5, 11.0, 11.3], "optB88-vdW": [-0.51, 0.36, 10.3, 10.8, 11.1], "RPBE": [-0.41, 0.38, 10.1, 10.7, 11.0], "bonds_at_the_saddle": "C–H 1.58 Å", "log10_prefactor": 14.0}, {"step": "CCHCHCHC* → CHCHC* + CHC*", "times": "2", "rev-vdW-DF2": [0.46, 1.47, -2.6, 0.0, 1.8], "r²SCAN+rVV10": [0.4, 1.5, -3.0, -0.3, 1.6], "optB88-vdW": [0.5, 1.47, -2.6, 0.0, 1.8], "RPBE": [0.7, 1.52, -3.2, -0.5, 1.4], "bonds_at_the_saddle": "C–C 2.06 Å", "log10_prefactor": 12.9}, {"step": "CHCHC* → CHC* + CH*", "times": "2", "rev-vdW-DF2": [-0.46, 0.46, 8.5, 9.3, 9.9], "r²SCAN+rVV10": [-0.55, 0.45, 8.5, 9.3, 9.9], "optB88-vdW": [-0.51, 0.45, 8.6, 9.4, 9.9], "RPBE": [-0.42, 0.53, 7.8, 8.7, 9.4], "bonds_at_the_saddle": "C–C 2.00 Å", "log10_prefactor": 13.3}, {"step": "CHC* → CH* + C*", "times": "4", "rev-vdW-DF2": [-0.14, 0.9, 4.2, 5.8, 6.9], "r²SCAN+rVV10": [-0.23, 0.98, 3.3, 5.0, 6.3], "optB88-vdW": [-0.2, 0.86, 4.6, 6.1, 7.2], "RPBE": [-0.04, 0.95, 3.6, 5.3, 6.5], "bonds_at_the_saddle": "C–C 2.08 Å", "log10_prefactor": 13.7}, {"step": "CH* → C* + H*", "times": "8", "rev-vdW-DF2": [-0.02, 1.17, 1.8, 3.8, 5.1], "r²SCAN+rVV10": [-0.05, 1.23, 1.2, 3.2, 4.7], "optB88-vdW": [-0.04, 1.19, 1.6, 3.6, 5.0], "RPBE": [0.1, 1.26, 0.8, 3.0, 4.5], "bonds_at_the_saddle": "C–H 1.67 Å", "log10_prefactor": 14.0}, {"step": "2 H* → H2*", "times": "6", "values": "as above"}, {"step": "H2* → H2(g)", "times": "6", "values": "as above"}, {"step": "Ti* → Ti(s)", "values": "as above"}, {"step": "3/2 TiAl(s) → 1/2 Ti3Al(s) + Al*", "times": "1/3", "reaction_energy_eV": {"rev-vdW-DF2": 0.91, "r²SCAN+rVV10": 1.05, "optB88-vdW": 0.88, "RPBE": 0.95}}, {"step": "3 Ti(s) + Al* → Ti3Al(s)", "times": "1/3", "reaction_energy_eV": {"rev-vdW-DF2": -1.37, "r²SCAN+rVV10": -1.55, "optB88-vdW": -1.34, "RPBE": -1.4}}]}, "by_thermodynamics": {"about": "Each reactant's most favourable overall reaction by itself or with the film, whatever its rate, among the calculated solids and this network's gases, by rev-vdW-DF2's free energy at 300 °C.", "Ti(C6H6)2": {"reaction": "34 TiAl(s) + Ti(C6H6)2(g) → 17 TiAl2(s) + 6 TiH2(s) + 12 TiC(s)", "electronic energy, and free energy at 200, 300 and 400 °C with each gas at 1 bar, in eV": {"rev-vdW-DF2": [-26.85, -25.67, -25.19, -24.73], "r²SCAN+rVV10": [-28.77, -27.59, -27.11, -26.65], "optB88-vdW": [-27.02, -25.85, -25.37, -24.91], "RPBE": [-19.79, -18.62, -18.14, -17.68]}, "agreement": "The functionals agree on the sign at 300 °C, where they differ by up to 8.97 eV, or 37% of its mean size."}, "Al(C2H5)3": {"reaction": "28 TiAl(s) + Al(C2H5)3(g) → 29/2 TiAl2(s) + 15/2 TiH2(s) + 6 TiC(s)", "electronic energy, and free energy at 200, 300 and 400 °C with each gas at 1 bar, in eV": {"rev-vdW-DF2": [-17.39, -15.99, -15.47, -14.96], "r²SCAN+rVV10": [-18.5, -17.09, -16.57, -16.07], "optB88-vdW": [-17.31, -15.91, -15.38, -14.88], "RPBE": [-11.81, -10.41, -9.89, -9.38]}, "agreement": "The functionals agree on the sign at 300 °C, where they differ by up to 6.68 eV, or 47% of its mean size."}}, "decomposition_in_the_gas": {"method": "Single points in Gaussian bases in our DFT code, on PBE0-D3(BJ) structures, for the single steps that a search with the learned potential OrbMol-v2 found likeliest. Saddles have transition-state theory's rates, and bonds that break without one a ceiling, from rejoining at every collision. The rates are for 10 Pa of the vapour in 100 Pa of N2, and are forward ones alone, so less is lost where the products rejoin. Surfaces, chains and routes of several steps aren't counted, and can be far faster. Against 5 measured rates of silanes' and aluminium alkyls' eliminations at high pressure, the rates were off by a mean factor of 18.1 in ωB97M-V, 19.8 in PBE0-D3(BJ) and 86.0 in r²SCAN-D4. As free-energy barriers, in ωB97M-V, 8 differences between them of over 0.2 eV (0.68 on average) were 29% off, and 100% had the right sign. So ωB97M-V missed our pass mark (tenfold, with differences under 50% off and 85% right in sign). No transition metal's rate was checked, nor the slowing at low pressure. These rates aren't in the simulation.", "Ti(C6H6)2": {"fastest_at_400_°C": "Ti(C6H6)2 → Ti(C6H6) + C6H6", "doubts": ["Some of these results are doubtful; see the notes after them."], "log10 of a ceiling on the calculated channels' forward rate per second at 200, 300 and 400 °C": {"ωB97M-V": [-10.7, -5.3, -1.5], "PBE0-D3(BJ)": [-13.1, -7.3, -3.2], "r²SCAN-D4": [-14.2, -8.2, -4.0], "ωB97M(2)": [-18.5, -11.7, -7.0], "CCSD(T)": [-18.9, -12.1, -7.3]}, "notes_on_the_results": {"doubts": ["The fastest channel, Ti(C6H6)2 → Ti(C6H6) + C6H6, needs a change of spin, so its real rate may be lower by many powers of ten.", "ωB97M-V's energy of Ti(C6H6)2 → Ti(C6H6) + C6H6 is 75 kJ/mol below CCSD(T)'s 360 (both electronic), so the main value is unsure.", "The energy of Ti(C6H6)2 → Ti(C6H6) + C6H6 by ωB97M(2) lies 39 kJ/mol outside the other functionals' 286 to 318 (all electronic). Either side may be wrong."]}}, "Al(C2H5)3": {"fastest_at_400_°C": "Al(C2H5)3 → AlH(C2H5)2 + C2H4", "log10 of the calculated channels' forward rate per second at 200, 300 and 400 °C": {"ωB97M-V": [-1.5, 1.0, 2.8], "PBE0-D3(BJ)": [-0.8, 1.6, 3.3], "r²SCAN-D4": [0.5, 2.6, 4.2], "ωB97M(2)": [-2.0, 0.6, 2.4], "CCSD(T)": [-1.8, 0.8, 2.6]}}}}, "simulated_growth": {"about": "Simulated every 25 °C. Growth is the metal's atoms a nm² in the last cycle, and counts from 0.15. It's unlimited, as in chemical vapour deposition, if it's over 30 or if a dose of the precursor by itself still deposits over a quarter as much after 200 to 1,900 s of it, on the shared steps, which lack any traps or routes that this cycle's add. That deposit may then still be changing, by tenfold or more. What one reactant deposits otherwise is named at about that share, and etching is a net loss of the metal. Such rates assume an endless supply of gas. Self-limited growth needn't be saturated, since the cycle may clear the residues that stop a reactant by itself. A window is where growth is self-limited, the metal's share of the deposit is within 9 at.% of the film's, the precursor doesn't go on depositing with its residues, and no foreign solid is named. One is named only if it's favoured at the end of every dose (in unlimited growth, of the precursor's), among the elements and the incomplete set of compounds, nearly all binary, that were calculated. The face also has to hold over one atom a nm² of each of its foreign elements, even if only in whole ligands, so a solid may be favoured within a window too. Of several, the one that gains most for each of its atoms is named, though another may be more stable. Where the cycles swing, and no solid passes that test in all of them, one that passes it in over half of them is named. All four functionals put every checked deposition from a halide, a carbonyl or RuO4 too far uphill, by about half of its enthalpy's mean size, so a lack of growth, or etching, may be false even where they agree.", "doubt": "The precursor's carbon has no sink in the model's main runs, so any that stays shuts the face, and limits the growth by assumption. A lack of deposition by the precursor alone, or a window's upper end, is therefore no sign that it's stable. In the other limit, if its carbon can also become graphite with no barrier, which may be too easy, the precursor alone first goes on depositing at 325 °C in rev-vdW-DF2. Only bare C atoms and chains become graphite, so any other fragments can jam the face, and delay that by over 100 K. Near or below the simulated amounts of C*, DFT's layers rebuild the face or react, so their saturation is unsure, and a real face may go on reacting.", "rev-vdW-DF2": {"outcomes": {"50 to 475 °C": "no growth of TiAl, with solid TiC favoured", "500 °C": "no growth of TiAl, with solid C favoured; the co-reactant by itself, from the clean face, goes on depositing its own metal", "525 °C": "the cycles deposit an excess of the co-reactant's metal, with solid C favoured; the co-reactant by itself, from the clean face, goes on depositing its own metal", "550 to 575 °C": "the equations couldn't be integrated", "600 to 650 °C": "the cycles deposit an excess of the co-reactant's metal, with solid C favoured; the co-reactant by itself, from the clean face, goes on depositing its own metal"}, "°C": [100, 150, 200, 250, 300, 350, 400], "Ti in a cycle": [0, 0, 0, 0, 0, 0, 0], "Al in a cycle": [0, 0, 0, 0.019, 0, 0, 0.005], "Ti from the precursor alone, with no sink for its carbon": [0, 0, 0, 0, 0.018, 0, 0], "Ti from the precursor alone, if its residues can form solids, and its carbon graphite, with no barrier": [0, 0, 0, 0, 0.044, 0.49, 1.8], "still_changing_in_the_last_cycle": "250 to 275 and 600 °C", "where_the_layer_swings_from_cycle_to_cycle_so_that_the_last_ones'_mean_is_given": "450 to 525 °C", "C left in broken ligands by its first dose": [5.4, 5.2, 5.1, 4.8, 3.8, 3.9, 4.5], "at_400_°C_where_the_cycles_give_no_growth": {"left_on_each_nm2": {"C*": 3.3, "CCHCHC*": 2.5, "CCHCHCHC*": 1.1, "Al(C2H5)*": 0.41}, "most_limiting_step": "None was confirmed. Making C2H2* → C2H2(g) ten times faster both ways raises the growth a few cycles later from 1.9e-06 to 8.2e-06, the most of 18 tried that pile up no residue, but that gain fades. Over the last 20 of 200 more cycles the mean growth is about 0 with that haste, and 3e-07 without. No other step was followed so long."}}, "r²SCAN+rVV10": {"outcomes": {"50 to 500 °C": "no growth of TiAl, with solid TiC favoured", "525 °C": "no growth of TiAl, with solid C favoured", "550 °C": "no growth of TiAl, with solid C favoured; the co-reactant by itself, from the clean face, goes on depositing its own metal", "575 to 650 °C": "the cycles deposit an excess of the co-reactant's metal, with solid C favoured; the co-reactant by itself, from the clean face, goes on depositing its own metal"}, "°C": [100, 150, 200, 250, 300, 350, 400], "Ti in a cycle": [0, 0, 0, 0, 0, 0, 0], "Al in a cycle": [0, 0.0053, 0, 0, 0.039, 0, 0.0068], "Ti from the precursor alone, with no sink for its carbon": [0, 0, 0, 0, 0, 0.02, 0], "Ti from the precursor alone, if its residues can form solids, and its carbon graphite, with no barrier": [0, 0, 0, 0, 0], "still_changing_in_the_last_cycle": "300 and 450 °C", "where_the_layer_swings_from_cycle_to_cycle_so_that_the_last_ones'_mean_is_given": "475 to 550 °C", "C left in broken ligands by its first dose": [5.6, 5.4, 5.1, 4.9], "at_400_°C_where_the_cycles_give_no_growth": {"left_on_each_nm2": {"C*": 3.0, "Al(C2H5)*": 2.7, "CCHCHC*": 2.5, "CCHCHCHC*": 1.3}, "most_limiting_step": "None was confirmed. Making Al(C2H5)* → Al* + C2H5* ten times faster both ways raises the growth a few cycles later from 1.5e-06 to 1.1e-05, the most of 17 tried that pile up no residue, but that gain fades. Over the last 20 of 200 more cycles the mean growth is 7.7e-07 with that haste, and 6e-07 without. No other step was followed so long."}}, "optB88-vdW": {"outcomes": {"50 to 250 °C": "no growth of TiAl, with solid TiC favoured", "275 to 325 °C": "no growth of TiAl, with solid C favoured", "350 to 425 °C": "no growth of TiAl, with solid TiC favoured", "450 °C": "no growth of TiAl, with solid C favoured", "475 °C": "no growth of TiAl, with solid C favoured; the co-reactant by itself, from the clean face, goes on depositing its own metal", "500 to 650 °C": "the cycles deposit an excess of the co-reactant's metal, with solid C favoured; the co-reactant by itself, from the clean face, goes on depositing its own metal"}, "°C": [100, 150, 200, 250, 300, 350, 400], "Ti in a cycle": [0, 0, 0, 0, 0, 0, 0], "Al in a cycle": [0, 0.0053, 0.038, 0.0056, 0, 0, 0], "Ti from the precursor alone, with no sink for its carbon": [0, 0, 0, 0, 0.016, 0, 0], "Ti from the precursor alone, if its residues can form solids, and its carbon graphite, with no barrier": [0, 0, 0, 0, 0.07, 0.81, 2.8], "still_changing_in_the_last_cycle": "225, 275 and 450 °C", "where_the_layer_swings_from_cycle_to_cycle_so_that_the_last_ones'_mean_is_given": "475 °C", "C left in broken ligands by its first dose": [7.8, 8.7, 8.5, 7.6, 6.7, 7.4, 9.7], "at_400_°C_where_the_cycles_give_no_growth": {"left_on_each_nm2": {"C*": 8.1, "CCHCHC*": 1.4, "Al*": 0.44, "Al(C2H5)*": 0.25}, "most_limiting_step": "None was confirmed. Making Al(C2H5)* → Al* + C2H5* ten times faster both ways raises the growth a few cycles later from 1.3e-06 to 3.7e-06, the most of 17 tried that pile up no residue, but that gain fades. Over the last 20 of 200 more cycles the mean growth is 8.4e-08 with that haste, and 2.7e-07 without. No other step was followed so long."}}, "RPBE": {"outcomes": {"50 to 350 °C": "no growth of TiAl, with solid TiC favoured", "375 °C": "no growth of TiAl, with solid TiC favoured; the co-reactant by itself, from the clean face, goes on depositing its own metal", "400 to 550 °C": "no growth of TiAl, with solid C favoured; the co-reactant by itself, from the clean face, goes on depositing its own metal", "575 to 650 °C": "the cycles deposit an excess of the co-reactant's metal, with solid C favoured; the co-reactant by itself, from the clean face, goes on depositing its own metal"}, "°C": [100, 150, 200, 250, 300, 350, 400], "Ti in a cycle": [0, 0, 0, 0, 0, 0, 0], "Al in a cycle": [0, 0, 0.013, 0.05, 0, 0.058], "Ti from the precursor alone, with no sink for its carbon": [0, 0, 0, 0, 0, 0, 0], "Ti from the precursor alone, if its residues can form solids, and its carbon graphite, with no barrier": [0, 0, 0, 0, 0, 0, 0], "atoms from Al(C2H5)3 alone, in one dose after a long exposure of the clean face": [0, 0.0054, 0.021, 0, 0, 0.14, 0.22], "still_changing_in_the_last_cycle": "275 to 425 °C", "where_the_film_loses_almost_only_Al,_which_can't_last": "125 °C", "C left in broken ligands by its first dose": [0, 0, 0, 0, 0, 0, 0], "at_400_°C_where_the_cycles_give_no_growth": {"left_on_each_nm2": {"Al*": 18, "C*": 7.0, "Al(C2H5)*": 1.8, "C2*": 0.69}, "most_limiting_step": "The face is still slowly filling with C, of which the doses remove less than they bring."}}, "rev-vdW-DF2, if every adsorbate crowds every other": {"50 to 475 °C": "no growth of TiAl, with solid TiC favoured", "500 °C": "no growth of TiAl, with solid C favoured", "525 °C": "no growth of TiAl, with solid C favoured; the co-reactant by itself, from the clean face, goes on depositing its own metal", "550 to 650 °C": "the cycles deposit an excess of the co-reactant's metal, with solid C favoured; the co-reactant by itself, from the clean face, goes on depositing its own metal"}}, "one_simulated_cycle": {"about": "Cycle 100 of rev-vdW-DF2's simulation at 400 °C, on each nm². Only the largest amounts are given.", "doses": [{"dose": "Ti(C6H6)2", "gases_given_off_less_taken_up": {}, "left_after_its_purge": {"C*": 3.3, "CCHCHC*": 2.5, "CCHCHCHC*": 1.1, "Al(C2H5)*": 0.41, "Al*": 0.31}, "change_in_solids": {}}, {"dose": "Al(C2H5)3", "gases_given_off_less_taken_up": {}, "left_after_its_purge": {"C*": 3.3, "CCHCHC*": 2.5, "CCHCHCHC*": 1.1, "Al(C2H5)*": 0.41, "Al*": 0.31}, "change_in_solids": {}}]}, "simulated_window_up_to_400_°C": {"rev-vdW-DF2": "none", "r²SCAN+rVV10": "none", "optB88-vdW": "none", "RPBE": "none", "agreement": "No functional has one.", "rev-vdW-DF2, if every adsorbate crowds every other": "none"}}